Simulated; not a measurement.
{"formula": "Ag2Au3Sn", "space_group": "Cmmm", "property": "Mössbauer parameters", "of": {"nucleus": "119Sn"}, "method": {"name": "r²SCAN", "program": "dft", "known_error": "In our tests its isomer shifts missed 27 measured ones by 0.12 mm/s on average, and its splittings were typically a quarter off, and too large for tin(II)."}, "notes": ["The parameters are for atoms at rest. Velocities are for the γ ray of 23.87 keV. The splitting has the sign of eQVzz, for the excited level's tabulated quadrupole moment Q of −132 mb (Stone, IAEA, INDC(NDS)-0833, 2021).", "The isomer shift is against CaSnO₃ or SnO₂, from the density at the nucleus by a straight line that is fitted to the measured shifts of 27 sites. How well it ranks similar crystals hasn't been tested.", "Spin–orbit coupling is left out, which can move the gradients at and beside Au and Sn. In our tests it moved some heavy elements' by next to nothing, and Bi's in Bi₂Se₃ by over half."], "values": {"sites": {"Sn": {"isomer_shift_mm_per_s": 2.17, "quadrupole_splitting_mm_per_s": 0.22, "Vzz_1e21_V_per_m2": -2.58, "asymmetry": 0.3, "Vzz_axis": "along a"}}}, "structure": {"cell": {"a": 4.291, "b": 12.927, "c": 3.981}, "sites": [["Ag", "4i", 0, 0.3301, 0], ["Au", "2c", 0.5, 0, 0.5], ["Au", "4j", 0, 0.1701, 0.5], ["Sn", "2a", 0, 0, 0]], "relaxed_in": "r²SCAN", "starting_structure": "a calculated one from the Alexandria database"}, "ground_state": {"method": "r²SCAN", "program": "dft", "energy_above_hull_meV_per_atom": 59, "magnetic_order": "none"}, "notes_on_the_results": {"notes": ["At Sn, a coarser mesh of k-points changes the quadrupole splitting by 0.05 mm/s.", "By Löwdin's projections, Sn's valence shell holds 1.69 s and 2.98 p electrons, of which the p orbital along the axis of Vzz holds 1.02 electrons, and the two across it 0.98 each on average. These counts move charge from anions to cations, so they compare only between sites with like neighbours, and to about 0.03 electron. In our tests an imbalance of under 0.2 electron followed the gradient poorly. In a few test crystals an s electron was worth about +3.6 mm/s of shift, and a p electron −0.4."]}, "run_times": {"this_property": ["r²SCAN single point with electric field gradients (6 atoms, 3,600 k-points): 30 s on 16 vCPUs (Intel Xeon).", "r²SCAN single point with electric field gradients (6 atoms, 1,664 k-points): 27 s on 4 vCPUs (AMD EPYC).", "r²SCAN single point (6 atoms, 768 k-points): 40 s on 4 vCPUs (Intel Xeon).", "Together these used 12 vCPU-minutes."]}}